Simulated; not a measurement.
{"formula": "Sr2Ag3AlSn4", "space_group": "P-4m2", "property": "relaxed structure and formation energy", "method": {"name": "r²SCAN", "program": "dft", "known_error": "On alloys and other crystals with few anions or none in our tests, it missed measured formation enthalpies by 0.05 eV per atom and volumes by 1.5% on average. Its competing phases and elements may have used any of our builds. Put on one zero, their energies agreed within 0.13 meV per atom in nine of ten, but about one magnetic run in fifty ended in another state."}, "notes": ["A learned potential took the relaxation's first steps, and DFT finished it. No distortion of lower symmetry was looked for, except any that an order of spins or orbitals brings, so the crystal may be unstable against one.", "The values with spin–orbit coupling rest on a further run, with no atom moved. All the others leave it out.", "The hull is built from a list of measured and predicted phases of these elements, in the same method. Most of those were relaxed by a learned potential and then loosely by DFT, which in a few left the potential's cell as it was.", "In our tests the cohesive energies of 22 transition metals missed by 0.4 eV per atom on average, and a compound carries its elements' errors in proportion.", "The states at the Fermi level are averaged over about 0.1 eV.", "A label such as Ag1 counts that element's sites, in the structure's order.", "The formation energy is relative to fcc Sr (ferromagnetic in r²SCAN, unlike the real metal; the moments lower that metal by about 8 meV per Sr atom), fcc Ag, fcc Al and grey Sn.", "Our list of phases has no other structure of this formula, so none was compared.", "r²SCAN puts grey tin, the reference for Sn, about 0.1 eV per atom too far below white tin, the metal (against the real difference in Mehl et al., arXiv:2010.07168). So a metal's formation energy can be about 0.1 eV too high for each Sn atom, as our fit to measured intermetallics also finds, with a wide scatter. That changes its energy above the hull only where elemental Sn is a competing phase."], "structure": {"cell": {"a": 4.541, "c": 12.246}, "sites": [["Sr", "2g", 0, 0.5, 0.2497], ["Ag", "1a", 0, 0, 0], ["Ag", "2g", 0, 0.5, 0.6431], ["Al", "1b", 0.5, 0.5, 0], ["Sn", "1c", 0.5, 0.5, 0.5], ["Sn", "1d", 0, 0, 0.5], ["Sn", "2g", 0, 0.5, 0.8647]], "relaxed_in": "r²SCAN", "before_relaxation": {"source": "a calculated one from the Alexandria database", "space_group": "P-4m2", "cell": {"a": 4.559, "c": 12.407}, "sites": [["Sr", "2g", 0, 0.5, 0.2462], ["Ag", "1a", 0, 0, 0], ["Ag", "2g", 0, 0.5, 0.6449], ["Al", "1b", 0.5, 0.5, 0], ["Sn", "1c", 0.5, 0.5, 0.5], ["Sn", "1d", 0, 0, 0.5], ["Sn", "2g", 0, 0.5, 0.8649]]}}, "values": {"formation_energy_eV_per_atom": -0.384, "energy_above_hull_meV_per_atom": 4, "cohesive_energy_eV_per_atom": 3.27, "band_gap_eV": 0.0, "states_at_fermi_level_per_eV_per_atom": 0.29, "unenhanced_sommerfeld_coefficient_mJ_per_K2_per_mol_of_atoms": 0.67, "density_g_per_cm3": 6.58, "volume_Å3_per_atom": 25.26, "magnetic_order": "none", "formation_energy_with_spin_orbit_eV_per_atom": -0.384, "band_gap_with_spin_orbit_eV": 0.0, "states_at_fermi_level_with_spin_orbit_per_eV_per_atom": 0.28, "dimensions_of_bonding": 3, "is_polar": false, "nearest_neighbours_Å": {"Ag–Sn": 2.71, "Al–Sn": 2.81, "Sr–Ag": 3.47}, "neighbours": {"Sr": "6 Ag (4 at 3.47 and 2 at 3.81 Å), 8 Sn (4 at 3.50 and 4 at 3.81 Å) and 2 Al at 3.81 Å", "Ag1": "4 Sn at 2.81 Å, 4 Al at 3.21 Å and 4 Sr at 3.81 Å", "Ag2": "5 Sn (1 at 2.71 and 4 at 2.87 Å) and 4 Sr at 3.47 Å", "Al": "4 Sn at 2.81 Å, 4 Ag at 3.21 Å and 4 Sr at 3.81 Å", "Sn1 and Sn2": "4 Ag at 2.87 Å, 4 Sn at 3.21 Å and 4 Sr at 3.81 Å [distorted cuboctahedron]", "Sn3": "3 Ag (1 at 2.71 and 2 at 2.81 Å), 2 Al at 2.81 Å and 4 Sr at 3.50 Å"}, "lowest_mixture_of_other_formulas": [{"formula": "SrSn2", "space_group": "P6_3mc", "share_of_atoms": 0.6, "formation_energy_eV_per_atom": -0.604, "structure_is_by_analogy": true}, {"formula": "Ag3Al", "space_group": "R3", "share_of_atoms": 0.4, "formation_energy_eV_per_atom": -0.064, "structure_is_from": "the Materials Project"}], "energy_above_that_mixture_meV_per_atom": 4}, "notes_on_the_results": {"notes": ["The relaxed crystal is itself among the listed phases, one from Alexandria.", "No lower state came from starting with parallel spins."]}, "run_times": {"relaxation_and_ground_state": ["The learned potential PET-MAD, first guess at the structure, which DFT may not use (10 atoms): 13 s on 4 vCPUs (Intel Xeon).", "r²SCAN single point, 5 runs (10 atoms): from 11 s (128 k-points, light settings) to 27 s (384 k-points) on 4 vCPUs (AMD EPYC), summing to 95 s.", "r²SCAN relaxation (10 atoms, 144 k-points, 6 steps): 28 s on 4 vCPUs (AMD EPYC).", "r²SCAN single point with band energies (10 atoms, 196 k-points, bands at 93 k-points): 15 s on 16 vCPUs (AMD EPYC).", "r²SCAN single point with density of states (10 atoms, 147 k-points, 1,176-point k-mesh for the density of states): 16 s on 16 vCPUs (AMD EPYC).", "r²SCAN+SOC single point with density of states (10 atoms, 147 k-points, 1,176-point k-mesh for the density of states): 41 s on 16 vCPUs (AMD EPYC).", "Together these used 28 vCPU-minutes."]}}